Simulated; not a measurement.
{"formula": "Na2GeO2(OH)2·5H2O", "space_group": "P2_1", "property": "refractive index and optical absorption", "method": {"name": "r²SCAN+rVV10 by independent particles, moved to HSE06's gap, without excitons, local fields, phonons or spin–orbit coupling", "program": "dft", "known_error": "In our tests on 54 crystals with direct gaps over 1.2 eV, it missed the refractive index measured below the gap by 3% on average, while Abbe numbers were about a quarter too high, and absorption near the edge was often only half the measured."}, "notes": ["Local fields would lower the index and the absorption most for light polarised perpendicular to its layers. In our tests on four layered semiconductors, that index less the one within the layers was 0.2 to 0.6 too high, so a large birefringence may be half the real one, and a small one many times too small or of the wrong sign.", "The onsets share the error of HSE06's gap. In our tests on 19 crystals other than halides to which it gave over 6 eV, HSE06 missed the measured gap, mostly an edge of absorption, by 0.65 eV on average, and was usually too narrow.", "The remaining notes are on the crystal's structure and ground state.", "The gap in r²SCAN+rVV10 is typically 20 to 30% too narrow, by our tests."], "structure": {"cell": {"a": 6.306, "b": 5.918, "c": 11.297, "beta": 101.85}, "sites": [["Na", "2a", 0.0654, 0, 0.1162], ["Na", "2a", 0.4212, 0.0243, 0.3601], ["Ge", "2a", 0.2093, 0.0417, 0.6313], ["O", "2a", 0.0507, 0.8841, 0.918], ["O", "2a", 0.0497, 0.0781, 0.3173], ["O", "2a", 0.0699, 0.5061, 0.396], ["O", "2a", 0.2544, 0.6802, 0.2213], ["O", "2a", 0.2686, 0.3218, 0.5921], ["O", "2a", 0.2988, 0.3583, 0.9212], ["O", "2a", 0.3296, 0.8428, 0.5435], ["O", "2a", 0.3451, 0.0129, 0.7797], ["O", "2a", 0.4278, 0.1508, 0.1545], ["H", "2a", 0.0495, 0.2388, 0.3418], ["H", "2a", 0.0693, 0.5035, 0.6551], ["H", "2a", 0.0667, 0.4825, 0.1226], ["H", "2a", 0.165, 0.9135, 0.8723], ["H", "2a", 0.1865, 0.3787, 0.511], ["H", "2a", 0.2, 0.611, 0.2893], ["H", "2a", 0.2208, 0.7468, 0.492], ["H", "2a", 0.3157, 0.2286, 0.8674], ["H", "2a", 0.3392, 0.2959, 1.0029], ["H", "2a", 0.3981, 0.6138, 0.2202], ["H", "2a", 0.4751, 0.5443, 0.876], ["H", "2a", 0.4796, 0.7865, 0.8182]], "relaxed_in": "r²SCAN+rVV10", "starting_structure": "a guess, made by putting other elements into another crystal's structure, and relaxing or resizing it with learned potentials"}, "values": {"refractive_index_at_long_wavelengths": 1.51, "electronic_permittivity": 2.28, "refractive_index_at_589_nm": 1.52, "birefringence_at_long_wavelengths": 0.005, "birefringence_at_589_nm": 0.005, "abbe_number": 66, "onset_of_direct_absorption_at_1_per_μm_eV": 6.46, "onset_above_band_gap_eV": 0.35, "onset_of_direct_absorption_at_10_per_μm_eV": 7.17, "direct_absorption_at_589_nm_per_μm": 0, "efficiency_of_an_ideal_solar_cell_0.5_μm_thick_by_direct_absorption_percent": 0.0}, "ground_state": {"method": "r²SCAN+rVV10", "program": "dft", "energy_above_hull_meV_per_atom": 0, "magnetic_order": "none"}, "notes_on_the_results": {"notes": ["Every transition is moved up by 1.27 eV, which makes the least direct gap 6.23 eV, as in HSE06. The band gap in HSE06 is 6.11 eV, and without phonons nothing is absorbed between the two.", "The transition across r²SCAN+rVV10's least direct gap, at Γ, is weak: its Kane energy 2|p|²/m is 0.08 eV, as a mean over polarisations. That is summed over the 2 transitions within about 0.03 eV of the lowest. The first transition at that point whose mean Kane energy is 1 eV or more lies 0.28 eV higher.", "Some polarisation reaches 1 per μm at 6.38 eV, and at 6.51 eV all of them do, a spread of 0.13 eV. The first polarisation lies along b and the last at 18° from c, 90° apart.", "Up to 13 eV, the mean ε₂, smoothed by 0.1 eV, has a peak of 1.0 at 8.4 eV."]}, "run_times": {"this_property": ["HSE06 single point with band energies (48 atoms, 12 k-points, bands at 6 k-points): 46 s on 16 vCPUs (Intel Xeon).", "r²SCAN+rVV10 single point with independent-particle optics (48 atoms, 48 k-points, 205 bands, k·p interpolation between the k-points): 59 s on 16 vCPUs (Intel Xeon).", "r²SCAN+rVV10 single point with independent-particle optics (48 atoms, 48 k-points, 1 k-point for the optics, 75 empty bands): 45 s on 16 vCPUs (Intel Xeon).", "Together these used 40 vCPU-minutes."]}}